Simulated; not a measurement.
{"formula": "BiCuSe2", "space_group": "Pnma", "property": "relaxed structure and formation energy", "method": {"name": "r²SCAN+rVV10", "program": "dft", "known_error": "On compounds with a large volume per atom in our tests, it missed measured formation enthalpies by 0.06 eV per atom and volumes by 1.7% on average. Its competing phases and elements may have used any of our builds. Put on one zero, their energies agreed within 0.13 meV per atom in nine of ten, but about one magnetic run in fifty ended in another state."}, "notes": ["A learned potential took the relaxation's first steps, and DFT finished it. No distortion of lower symmetry was looked for, except any that an order of spins or orbitals brings, so the crystal may be unstable against one.", "The values with spin–orbit coupling rest on a further run, with no atom moved. All the others leave it out. In our tests on four compounds of Pb, formation energies lay 0.12 eV per atom below measured enthalpies on average without the coupling, and 0.03 below with it.", "The hull is built from a list of measured and predicted phases of these elements, in the same method. Most of those were relaxed by a learned potential and then loosely by DFT, which in a few left the potential's cell as it was.", "In our tests the cohesive energies of 22 transition metals missed by 0.4 eV per atom on average, and a compound carries its elements' errors in proportion.", "Without spin–orbit coupling, which lowers free atoms of Tl, Pb, Bi and Po, the cohesive energy is too high.", "A label such as Se1 counts that element's sites, in the structure's order.", "The formation energy is relative to rhombohedral Bi, fcc Cu and trigonal Se.", "Its band edges weren't searched for again with spin–orbit coupling, so its gap with that may be too wide. Its two gaps alone don't show whether spin–orbit coupling has inverted the bands.", "r²SCAN+rVV10 puts Cu's and Ag's filled d levels too high, so such a compound's gap is typically 0.6 to 1.1 eV too narrow, and can close.", "With spin–orbit coupling a gap in r²SCAN+rVV10 is usually too narrow, unless the bands are inverted, so it needn't be nearer the real one than the gap without."], "caution": "Some of these results are doubtful; see the notes after them.", "values": {"formation_energy_eV_per_atom": -0.306, "energy_above_hull_meV_per_atom": 26, "cohesive_energy_eV_per_atom": 3.33, "band_gap_eV": 0.52, "gap_is_direct": false, "least_direct_gap_eV": 0.72, "density_g_per_cm3": 7.28, "volume_Å3_per_atom": 24.56, "magnetic_order": "none", "formation_energy_with_spin_orbit_eV_per_atom": -0.26, "band_gap_with_spin_orbit_eV": 0.36, "least_direct_gap_with_spin_orbit_eV": 0.49, "dimensions_of_bonding": 3, "is_polar": false, "nearest_neighbours_Å": {"Cu–Se": 2.38, "Bi–Se": 2.7}, "neighbours": {"Bi": "5 Se (1 at 2.70, 2 at 2.81 and 2 at 3.22 Å) and 1 Cu at 3.39 Å", "Cu": "4 Se (1 at 2.38, 1 at 2.41 and 2 at 2.42 Å) and 1 Bi at 3.39 Å [CuSe₄ tetrahedron, angles 107 to 115°]", "Se1": "2 Cu at 2.42 Å (115° apart) and 3 Bi (1 at 2.70 and 2 at 3.22 Å)", "Se2": "2 Cu at 2.38 and 2.41 Å (113° apart) and 2 Bi at 2.81 Å"}, "shortest_distances_of_other_pairs_Å": {"Bi–Bi": 3.99, "Cu–Cu": 4.0}, "lowest_mixture_of_other_formulas": [{"formula": "Bi2Se3", "space_group": "R-3m", "share_of_atoms": 0.625, "formation_energy_eV_per_atom": -0.439, "structure_is_from": "the Materials Project"}, {"formula": "Cu3Se2", "space_group": "P-42_1m", "share_of_atoms": 0.312, "formation_energy_eV_per_atom": -0.182, "structure_is_from": "the Materials Project"}, {"formula": "Cu", "share_of_atoms": 0.062}], "energy_above_that_mixture_meV_per_atom": 26}, "measured": ["Measured on CuBiSe2 (phase not stated): formation enthalpy -105.9 kJ/mol (298 K, EMF)."], "structure": {"cell": {"a": 6.484, "b": 4.082, "c": 14.851}, "sites": [["Bi", "4c", 0.2299, 0.25, 0.0572], ["Cu", "4c", 0.2485, 0.25, 0.8289], ["Se", "4c", 0.1347, 0.25, 0.4002], ["Se", "4c", 0.3812, 0.25, 0.6774]], "relaxed_in": "r²SCAN+rVV10", "before_relaxation": {"source": "a calculated one from the Open Quantum Materials Database", "space_group": "Pnma", "cell": {"a": 6.601, "b": 4.151, "c": 15.082}, "sites": [["Bi", "4c", 0.2441, 0.25, 0.0616], ["Cu", "4c", 0.2288, 0.25, 0.8325], ["Se", "4c", 0.1523, 0.25, 0.4032], ["Se", "4c", 0.3646, 0.25, 0.6807]]}}, "notes_on_the_results": {"notes": ["With a gap as narrow as this crystal's, r²SCAN+rVV10 can put the wrong valley lowest, as it does in Ge.", "Through its 5 Se, Bi shares edges with 4 Bi and 1 Cu, and corners with 8 Cu. Through its 4 Se, Cu shares an edge with 1 Bi, and corners with 8 Bi and 4 Cu (Cu–Se–Cu 113 to 115°).", "The strongest bonds, judged by their lengths, form a three-dimensional network, which would be layers without the Bi–Se bonds of 3.22 Å or more.", "Learned potentials relaxed some other structures of this formula and put them higher, and DFT didn't calculate them, so one may still be lower.", "No moments survive from a start with parallel spins.", "The band gap is indirect, from the zone-boundary point k = (0, 0, 0.5) to a point near k = (0.5, 0.42, 0.5). The least direct gap lies at a point near k = (0.25, 0, 0). Here k is in the reciprocal axes of the conventional cell."]}, "run_times": {"relaxation_and_ground_state": ["r²SCAN+rVV10 single point, 2 runs (16 atoms): 16 s (30 k-points) and 24 s (24 k-points, spin-polarised) on 4 vCPUs (AMD EPYC).", "r²SCAN+rVV10 single point (16 atoms, 128 k-points): 14 s on 16 vCPUs (AMD EPYC).", "r²SCAN+rVV10 relaxation, 2 runs (16 atoms): 11 s (100 k-points, 2 steps) and 26 s (48 k-points, 10 steps) on 16 vCPUs (AMD EPYC).", "r²SCAN+rVV10 single point with band energies, 2 runs (16 atoms, 64 k-points): 16 s (bands at 27 k-points) and 24 s (bands at 95 k-points) on 16 vCPUs (AMD EPYC).", "r²SCAN+rVV10 single point with band energies (16 atoms, 64 k-points, bands at 6 k-points): 25 s on 4 vCPUs (AMD EPYC).", "r²SCAN+rVV10+SOC single point with band energies (16 atoms, 30 k-points, bands at 15 k-points): 30 s on 16 vCPUs (AMD EPYC).", "Together these used 37 vCPU-minutes."]}}